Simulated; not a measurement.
{"title": "Ti dissolved in HfB₂", "series": ["Guests in HfB₂, between the sites", "Guests in HfB₂, on the Hf site", "Ti in conducting borides, oxides and phosphides, between the sites", "Ti in conducting borides, oxides and phosphides, on a metal's site"], "method": "Plane-wave PAW DFT in our DFT code, in a neutral periodic cell of the ideal crystal, of fixed size, at 0 K, with no zero-point energy or spin–orbit coupling. The learned potential PET-OMat-S 1.0 proposed starting structures, and gives none of the values. r²SCAN relaxed them with quicker settings: a 2×2×2 k-mesh, a smearing of 0.2 eV, coarser grids, larger cores for a host's late metals, and plane waves that fade out around 390 eV. r²SCAN's energies are single points at those structures, on a 5×5×5 mesh (interpolated from a coarser one) with that cutoff at 390 eV and a search for lower electronic and magnetic states, and are extrapolated from a smearing of 0.1 eV to none. PBEsol, RPBE and optB86b-vdW gave single points on the coarse mesh, with spin only where r²SCAN has moments and with those structures stretched to each one's own lattice, and take r²SCAN's correction for the mesh.", "definitions": "A solution energy is that of putting one guest atom in the crystal, and is positive where that costs energy. The guest comes from hexagonal close-packed Ti. A removed host atom goes to a reservoir at either of two limits. Each is where the host meets that pure element (hexagonal close-packed Hf; α-rhombohedral B) or, if that comes first, where the other element's vacancies cost nothing. Each method has its own limits, which are named as in r²SCAN. These are outer bounds, which ignore antisites, the host's other compounds and any that the guest would form. A relaxation volume is by how much the defect would swell the crystal at a fixed shape (which the bulk modulus also assumes), from the cell's pressure. The strain energy is roughly what that swelling would take off the solution energy, and hasn't been taken off. A route's highest saddle includes the making of any vacancy, and so is its activation energy in equilibrium, along its easiest direction. Routes and sites that aren't listed aren't compared, and may be lower.", "known_errors": "These solution energies haven't been checked against measurements. Interstitials' barriers in compounds haven't been checked against measurements. In compounds, activation energies were on average 51% off the measured ones, and 9 of 10 were too high. That misses our mark for the values. In tests, a final mesh 1.6 times as dense moved 9 solution energies by 0.03 eV on average (0.9% of their size, and 0.06 eV at most). Cells of twice the size moved 15 solution energies by 0.05 eV on average (1.4% of their size, and 0.19 eV at most). VASP in our DFT code's place moved 9 solution energies by 0.01 eV on average (0.3% of their size, and 0.03 eV at most).", "doubts": ["Some of these results are doubtful; see the notes after them."], "host": {"name": "HfB₂", "structure": "AlB₂ type", "space_group": "P6/mmm (191)", "r²SCAN lattice constants, Å": [3.137, 3.137, 3.479], "r²SCAN bulk modulus, GPa": 258, "supercell": "192 sites, at least 12.55 Å from their images", "formation energy, eV per atom": {"r²SCAN": -1.07, "PBEsol": -1.08, "RPBE": -0.98, "optB86b-vdW": -1.04}, "r²SCAN mean Bader charges, e": {"Hf": 1.7, "B": -0.85}, "r²SCAN chemical potentials, in eV from the pure elements'": {"Hf-rich": {"Hf": 0.0, "B": -1.6}, "B-rich": {"Hf": -3.21, "B": 0.0}}}, "sites": {"on the Hf site": {"solution energy, eV": {"against pure Hf": {"r²SCAN": 0.11, "PBEsol": 0.13, "RPBE": 0.08, "optB86b-vdW": 0.1}, "Hf-rich": {"r²SCAN": 0.11, "PBEsol": 0.13, "RPBE": 0.08, "optB86b-vdW": 0.1}, "B-rich": {"r²SCAN": -3.1, "PBEsol": -3.11, "RPBE": -2.86, "optB86b-vdW": -3.02}}, "agreement": "r²SCAN, PBEsol, RPBE and optB86b-vdW put its value against pure Hf from 0.08 to 0.13 eV, a spread of 45% of r²SCAN's value.", "in r²SCAN": {"guest's nearest atoms' distances, Å": {"B": [2.48, 2.49, 2.49, 2.49, 2.49, 2.49, 2.49, 2.49, 2.49, 2.49, 2.49, 2.49], "Hf": [3.13, 3.13, 3.13, 3.13, 3.13, 3.13]}, "guest's Bader charge, e": 1.51, "guest's Bader volume, Å³": 9.1, "guest's moment, μB": 0.0, "relaxation volume, Å³": -3.5, "those distances in the perfect crystal, Å": {"B": [2.51, 2.51, 2.51, 2.51, 2.51, 2.51, 2.51, 2.51, 2.51, 2.51, 2.51, 2.51], "Hf": [3.14, 3.14, 3.14, 3.14, 3.14, 3.14]}, "guest's distance from the site, Å": 0.0, "largest move of a host atom, Å": 0.03, "strain energy of the fixed cell, eV": 0.01, "atoms around the guest (x y z from it, Å)": "B 0.00 1.79 -1.72; B -1.55 0.90 -1.72; B 1.55 -0.90 -1.72; B 0.00 -1.80 -1.72; B 0.00 1.79 1.72; B -1.55 0.90 1.72; B 1.56 0.90 -1.72; B 1.55 -0.90 1.72; B 0.00 -1.80 1.72; B -1.56 -0.90 -1.72; B 1.56 0.90 1.72; B -1.56 -0.90 1.72; Hf 1.56 2.71 0.00; Hf -3.13 0.00 0.00; Hf 3.13 0.00 0.00; Hf -1.56 -2.71 0.00; Hf -1.56 2.71 0.00; Hf 1.56 -2.71 0.00; Hf 0.00 0.00 -3.47; Hf 0.00 0.00 3.47"}}, "added, as an interstitial": {"solution energy, eV": {"r²SCAN": 12.42, "PBEsol": 12.38, "RPBE": 11.81, "optB86b-vdW": 12.01}, "agreement": "r²SCAN, PBEsol, RPBE and optB86b-vdW put it from 11.81 to 12.42 eV, a spread of 5% of r²SCAN's value.", "in r²SCAN": {"form": "The guest is on a site of B, 0.12 Å from its centre. Empty or shared site: B (1.7 Å from the guest). An atom of B (2.0 Å from the guest) lies off the sites, 1.49 Å from an atom of B. An atom of B (2.0 Å from the guest) lies off the sites, 1.49 Å from an atom of B.", "guest's nearest atoms' distances, Å": {"B": [1.99, 1.99, 2.09, 2.09]}, "guest's moment, μB": 0.0, "relaxation volume, Å³": 29.8, "atoms around the guest (x y z from it, Å)": "B 0.74 1.85 0.00; B -0.75 1.84 0.00; B 1.75 -1.14 0.00; B -1.76 -1.13 0.00; Hf 1.71 0.78 -1.83; Hf 1.71 0.78 1.83; Hf -1.72 0.78 -1.83; Hf -1.72 0.78 1.83; Hf 0.00 -1.98 -1.78; Hf 0.00 -1.98 1.78; B 3.21 -0.13 0.00; B -3.22 -0.13 0.00; B 1.60 -2.86 0.00; B -1.61 -2.86 0.00; B 1.91 2.79 0.00; B -1.92 2.79 0.00; B -0.01 -0.12 -3.47; B -0.01 -0.12 3.47", "strain energy of the fixed cell, eV": 0.38}}}, "compared": {"Hf-rich": {"lowest of these sites": {"r²SCAN": "Hf site", "PBEsol": "Hf site", "RPBE": "Hf site", "optB86b-vdW": "Hf site"}, "each route's highest saddle over the guest on its lowest site, eV": {"as an interstitial": {"r²SCAN": 13.14, "PBEsol": 12.87, "RPBE": 12.8, "optB86b-vdW": 12.73}, "by Hf vacancies": {"r²SCAN": 10.92, "PBEsol": 11.51, "RPBE": 10.35, "optB86b-vdW": 10.94}}, "lowest of these routes": {"r²SCAN": "by Hf vacancies", "PBEsol": "by Hf vacancies", "RPBE": "by Hf vacancies", "optB86b-vdW": "by Hf vacancies"}}, "B-rich": {"lowest of these sites": {"r²SCAN": "Hf site", "PBEsol": "Hf site", "RPBE": "Hf site", "optB86b-vdW": "Hf site"}, "each route's highest saddle over the guest on its lowest site, eV": {"as an interstitial": {"r²SCAN": 16.35, "PBEsol": 16.11, "RPBE": 15.74, "optB86b-vdW": 15.85}, "by Hf vacancies": {"r²SCAN": 7.71, "PBEsol": 8.28, "RPBE": 7.42, "optB86b-vdW": 7.82}}, "lowest of these routes": {"r²SCAN": "by Hf vacancies", "PBEsol": "by Hf vacancies", "RPBE": "by Hf vacancies", "optB86b-vdW": "by Hf vacancies"}}}, "notes_on_the_results": {"doubts": ["The route as an interstitial has doubts, which its own record lists.", "The route by Hf vacancies has doubts, which its own record lists."]}, "run_times": ["r²SCAN relaxation of the perfect supercell, in our DFT code (192 atoms): 156 s on 16 vCPUs (AMD EPYC).", "r²SCAN single points at the full cutoff, on the fine mesh with a search for lower electronic states, and on the coarse mesh, in our DFT code (192 atoms): 618 s on 32 vCPUs (AMD EPYC).", "single points in PBEsol, RPBE, optB86b-vdW, in our DFT code (192 atoms): 311 s on 8 vCPUs (AMD EPYC).", "relaxations of a reference crystal or molecule in each functional, in our DFT code, 8 runs (2 to 36 atoms): 6 to 49 s each on 8 vCPUs (AMD EPYC).", "a search for single sites' forms with the learned potential PET-OMat-S 1.0, which only proposes structures (192 atoms): 103 s on 4 vCPUs (Intel Xeon).", "r²SCAN relaxations of one site, in our DFT code (192 atoms): 432 s on 8 vCPUs (AMD EPYC).", "r²SCAN single points at the full cutoff, on the fine mesh with a search for lower electronic states, and on the coarse mesh, in our DFT code, 6 runs (192 to 193 atoms): 44 to 54 s each on one H100.", "single points in PBEsol, RPBE, optB86b-vdW, in our DFT code, 2 runs (192 to 193 atoms): 11 to 56 s each on one H100.", "a search for forms and paths with the learned potential PET-OMat-S 1.0, which only proposes structures (193 atoms): 1,685 s on 8 vCPUs (AMD EPYC).", "a stretch of the search for the lowest path, which is many r²SCAN relaxations and elastic bands, in our DFT code (193 atoms): 1,038 s on one H100.", "single points in HSE06, in our DFT code (193 atoms): 91 s on one H100."]}